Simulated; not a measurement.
{"material": "amorphous SiO₂/largely crystalline HfO₂ with an oxide layer of 75% Ti and 25% Li", "family": "dipole layers between amorphous silica and largely crystalline hafnia", "design": {"dopant": "Li", "codopant": "Ti", "share": 75}, "added_cations_1e14_per_cm2": {"Li": 1.81, "Ti": 5.44}, "method": "Learned potentials made this structure. NEP89 quenched the two films, and PET-MAD relaxed them, and then, with every mass set to 25 u, melted the middle of the stack at 5000 K, held it at 3200 K for 4.5 ps, cooled it to 1400 K in 9 ps and then to 100 K, and relaxed it. r²SCAN at 500 eV (PAW, Γ point, dipole correction) then relaxed it for up to 12 steps, towards 0.12 eV/Å. Atoms tagged 0 stayed where the potentials put them, and those tagged 2 moved as one body. The undoped stacks' and crystalline oxides' values were calculated beforehand in the DFT code, with the same PAW files. A threshold shift is the vacuum step of a blank, which is the same stack with a layer of HfO₂, less this stack's.", "check_against_measurements": "This method missed its check: for six elements, differences between mean shifts were 0.32 V off, where 0.25 was allowed and predicting no change gives 0.44. That supports a large change's direction, and not its size. The other quantities are unchecked. No measured shift was compared for Li. Measured with Ti alone, in other stacks: about +0.25 V for 1 nm of its oxide (Maeng et al., Applied Physics Letters 96, 082905, 2010).", "limits": "There is no silicon channel, gate metal or fixed charge, and the layer was put at the interface by hand. The potentials have no explicit long-range electrostatics. PET-MAD's energies favour large dipoles more than r²SCAN's do, so it probably exaggerates differences between layers. The slab's free faces can set its gap. The melt's height is fixed by an assumed volume for each oxide, which the added thickness mostly repeats.", "note": "This is one small glass. Its step scatters from glass to glass by 0.6 to 1.2 V, depending on the layer, so only the mean of many is a prediction. A state's shares are as the DFT code divides it among the atoms, and another division would give other shares.", "zero_of_the_shifts": "The blank only adds HfO₂ to HfO₂, which should shift nothing, yet its vacuum step lies 0.26 ± 0.05 V from that of the stack with no layer, for an unknown cause. So the zero of these shifts is unsure by about that much, and those from the blank were mostly more negative than the measured ones.", "threshold_shift_of_all_cells_V": {"mean": -0.454, "standard_error": 0.077, "cells": 128, "mean_from_the_stack_with_no_layer": -0.189}, "r2SCAN": {"vacuum_step_hafnia_less_silica_eV": -2.498, "slab_gap_eV": 2.337, "highest_filled_state_shares": {"Si": 0.05, "O": 0.94, "Hf": 0.0, "Ti": 0.0, "Li": 0.01}, "lowest_empty_state_shares": {"Si": 0.01, "O": 0.21, "Hf": 0.01, "Ti": 0.76, "Li": 0.0}, "threshold_shift_V": 0.193, "largest_force_left_eV_per_angstrom": 0.105, "dopants": {"Li": {"effective_coordination_number": 2.12, "oxygen_bond_angstrom": 1.886, "share_of_its_oxygens_on_Si": 1.0, "share_of_its_oxygens_on_Hf": 0.0}, "Ti": {"effective_coordination_number": 4.37, "oxygen_bond_angstrom": 1.871, "share_of_its_oxygens_on_Si": 0.46, "share_of_its_oxygens_on_Hf": 0.54}}, "Si_O_Si_bridges": 40, "oxygens_on_one_Si": 16, "O_O_bonds": 0}, "structure_from_the_learned_potentials": {"cell_angstrom": [10.5, 10.5, 29.0], "elements": "Si O Si Si Si O O Si O O Si O O O O O Si O Si O O O O Si O Si Si O O O O Si O O O Si Si Si O O O Si Si Si Si O Si O O O O O O Si O O Si O O O O O O O O O Si O O Si O O Hf Hf O O O O Hf O Hf O O O O O O O Hf O O O O Hf Hf O O O Hf Hf O O Hf Hf O O O Hf O O O O O O O Hf Hf O Hf O O O O O O O O Hf O Hf O Hf Hf O O Hf O Hf O Hf O Hf Hf O Ti Ti O O O O Ti Ti O O O O O O Li O Ti O O Ti Li", "tags": "000101000001100001110101011000110100001110110110101011000011010011101011212221211122111211212222122122212211221122212211112211121211211221221111111111111111111111111", "positions_angstrom": [[4.517, 4.554, 6.402], [3.075, 4.313, 7.095], [4.161, 9.939, 6.419], [6.749, 8.791, 12.174], [8.043, 7.101, 6.485], [4.106, 0.557, 10.448], [4.951, 3.144, 5.746], [3.866, 0.668, 8.9], [1.1, 3.578, 8.762], [8.564, 9.489, 8.851], [5.426, 1.963, 6.762], [9.521, 0.554, 11.079], [1.285, 4.476, 12.32], [9.339, 2.092, 8.49], [1.422, 2.11, 6.655], [8.844, 5.83, 5.888], [1.598, 0.598, 7.235], [7.687, 7.596, 19.879], [5.082, 3.702, 12.956], [7.223, 9.916, 11.106], [9.036, 8.365, 6.547], [1.274, 8.871, 10.662], [6.899, 2.22, 7.328], [8.141, 9.536, 14.716], [2.257, 0.732, 8.714], [5.358, 6.372, 11.34], [8.738, 9.765, 10.448], [7.51, 6.721, 7.982], [4.508, 1.939, 8.116], [8.569, 0.456, 6.593], [2.67, 9.265, 12.955], [1.257, 8.97, 13.718], [5.689, 4.797, 7.509], [4.083, 7.203, 11.937], [2.621, 10.382, 6.2], [6.006, 6.187, 8.281], [9.541, 4.578, 6.604], [8.461, 1.982, 7.109], [5.302, 9.42, 12.606], [5.456, 6.063, 9.774], [9.233, 8.376, 11.106], [9.264, 9.726, 7.383], [0.281, 7.849, 11.265], [4.055, 8.425, 13.035], [1.624, 3.633, 7.209], [0.426, 7.745, 12.99], [2.114, 3.187, 12.85], [5.227, 0.574, 5.948], [6.645, 7.306, 11.611], [0.638, 4.596, 6.344], [0.285, 6.294, 10.772], [5.017, 7.252, 7.56], [1.994, 3.344, 14.509], [5.868, 0.357, 16.09], [9.304, 4.631, 8.237], [4.519, 5.859, 5.411], [5.155, 7.275, 5.934], [0.322, 10.137, 7.428], [7.667, 8.578, 13.49], [8.312, 5.089, 17.883], [6.736, 7.377, 5.55], [4.971, 8.062, 17.508], [4.384, 8.617, 5.513], [4.37, 9.854, 8.059], [8.403, 0.492, 14.017], [9.81, 3.776, 10.7], [10.394, 4.996, 11.652], [8.979, 3.137, 6.087], [5.568, 4.493, 16.952], [10.008, 3.449, 9.122], [5.486, 4.971, 12.071], [9.293, 5.487, 12.764], [3.715, 2.85, 22.069], [2.174, 10.328, 19.754], [8.958, 1.439, 21.584], [3.717, 1.478, 23.543], [1.968, 3.968, 21.767], [1.855, 1.512, 18.532], [0.216, 2.853, 22.064], [6.646, 2.948, 19.731], [6.215, 0.978, 19.526], [3.252, 6.167, 16.108], [5.464, 1.439, 21.583], [3.713, 6.737, 23.514], [4.287, 10.448, 16.011], [0.39, 10.316, 13.629], [3.729, 2.842, 17.482], [1.97, 9.224, 21.755], [5.555, 7.782, 19.301], [10.003, 2.328, 16.792], [7.216, 4.298, 23.587], [0.086, 7.858, 19.964], [3.712, 4.295, 23.589], [0.219, 8.108, 22.035], [5.464, 5.446, 23.153], [8.964, 3.965, 21.772], [8.299, 0.8, 18.987], [3.722, 9.534, 23.573], [8.969, 0.183, 23.161], [0.097, 3.649, 15.5], [5.464, 3.966, 21.777], [0.218, 4.298, 23.582], [7.218, 8.104, 22.039], [1.926, 6.78, 19.363], [0.215, 6.738, 23.507], [5.461, 6.693, 21.561], [3.662, 3.128, 20.017], [5.145, 4.151, 18.97], [5.473, 9.222, 21.758], [1.968, 6.697, 21.557], [8.032, 3.596, 15.416], [2.607, 9.829, 17.812], [7.213, 1.48, 23.544], [0.22, 9.535, 23.573], [0.218, 1.479, 23.534], [10.123, 1.489, 18.554], [3.72, 8.105, 22.037], [7.213, 6.738, 23.516], [3.374, 8.129, 16.33], [6.714, 9.558, 19.433], [1.532, 4.04, 16.925], [7.02, 9.719, 15.891], [8.96, 6.694, 21.558], [7.222, 9.535, 23.578], [9.242, 7.668, 17.871], [1.497, 8.652, 15.293], [0.217, 2.878, 19.868], [1.967, 5.446, 23.146], [5.929, 5.875, 19.196], [7.213, 2.852, 22.07], [10.192, 5.656, 15.323], [8.899, 9.295, 19.271], [8.965, 5.446, 23.148], [10.065, 10.001, 17.493], [3.51, 8.2, 19.932], [5.471, 0.184, 23.162], [1.972, 1.441, 21.582], [9.153, 6.2, 19.322], [8.968, 9.223, 21.756], [1.971, 0.184, 23.159], [4.266, 8.008, 14.545], [1.942, 3.621, 18.911], [3.507, 4.293, 15.978], [1.522, 7.597, 17.589], [7.275, 4.953, 16.403], [10.223, 1.175, 12.687], [9.676, 2.635, 13.733], [6.412, 2.717, 12.83], [1.36, 1.871, 12.258], [3.67, 3.087, 12.391], [0.054, 8.474, 16.758], [3.667, 0.907, 17.63], [4.153, 0.531, 19.416], [6.262, 1.552, 15.105], [7.586, 6.253, 15.135], [9.334, 8.513, 15.216], [4.774, 4.095, 14.466], [3.201, 5.325, 18.889], [5.48, 0.668, 11.531], [0.527, 5.334, 19.306], [7.63, 2.286, 14.174], [0.183, 10.399, 19.869], [5.769, 1.057, 17.569], [9.143, 6.59, 14.249], [2.331, 10.342, 10.864]]}, "structure_after_r2SCAN": {"cell_angstrom": [10.5, 10.5, 29.0], "elements": "Si O Si Si Si O O Si O O Si O O O O O Si O Si O O O O Si O Si Si O O O O Si O O O Si Si Si O O O Si Si Si Si O Si O O O O O O Si O O Si O O O O O O O O O Si O O Si O O Hf Hf O O O O Hf O Hf O O O O O O O Hf O O O O Hf Hf O O O Hf Hf O O Hf Hf O O O Hf O O O O O O O Hf Hf O Hf O O O O O O O O Hf O Hf O Hf Hf O O Hf O Hf O Hf O Hf Hf O Ti Ti O O O O Ti Ti O O O O O O Li O Ti O O Ti Li", "tags": "000101000001100001110101011000110100001110110110101011000011010011101011212221211122111211212222122122212211221122212211112211121211211221221111111111111111111111111", "positions_angstrom": [[4.517, 4.554, 6.402], [3.075, 4.313, 7.095], [4.161, 9.939, 6.419], [6.941, 8.406, 12.193], [8.043, 7.101, 6.485], [4.182, 0.475, 10.432], [4.951, 3.144, 5.746], [3.866, 0.668, 8.9], [1.1, 3.578, 8.762], [8.564, 9.489, 8.851], [5.426, 1.963, 6.762], [9.652, 0.281, 11.154], [1.465, 4.098, 12.274], [9.339, 2.092, 8.49], [1.422, 2.11, 6.655], [8.844, 5.83, 5.888], [1.598, 0.598, 7.235], [7.955, 6.91, 19.887], [5.318, 3.334, 12.902], [7.365, 9.588, 11.166], [9.036, 8.365, 6.547], [1.478, 8.646, 10.764], [6.899, 2.22, 7.328], [8.377, 9.088, 14.714], [2.257, 0.732, 8.714], [5.537, 6.018, 11.346], [8.861, 9.542, 10.448], [7.51, 6.721, 7.982], [4.508, 1.939, 8.116], [8.569, 0.456, 6.593], [2.899, 8.836, 13.059], [1.467, 8.574, 13.779], [5.689, 4.797, 7.509], [4.273, 6.768, 12.045], [2.621, 10.382, 6.2], [6.006, 6.187, 8.281], [9.541, 4.578, 6.604], [8.461, 1.982, 7.109], [5.489, 9.006, 12.652], [5.476, 5.942, 9.762], [9.419, 8.119, 10.975], [9.264, 9.726, 7.383], [0.454, 7.604, 11.275], [4.274, 7.993, 13.119], [1.624, 3.633, 7.209], [0.551, 7.456, 12.995], [2.323, 2.825, 12.802], [5.227, 0.574, 5.948], [6.844, 6.932, 11.611], [0.638, 4.596, 6.344], [0.486, 6.038, 10.827], [5.017, 7.252, 7.56], [2.208, 2.944, 14.465], [6.096, -0.111, 16.051], [9.304, 4.631, 8.237], [4.519, 5.859, 5.411], [5.155, 7.275, 5.934], [0.322, 10.137, 7.428], [7.894, 8.162, 13.476], [8.585, 4.467, 17.874], [6.736, 7.377, 5.55], [5.263, 7.476, 17.5], [4.384, 8.617, 5.513], [4.37, 9.854, 8.059], [8.65, 0.054, 14.057], [9.85, 3.627, 10.714], [10.588, 4.725, 11.674], [8.979, 3.137, 6.087], [5.823, 3.848, 16.936], [10.008, 3.449, 9.122], [5.751, 4.568, 11.97], [9.517, 5.14, 12.838], [3.993, 2.109, 22.052], [2.434, 9.632, 19.733], [9.236, 0.698, 21.567], [3.995, 0.737, 23.526], [2.246, 3.227, 21.75], [2.123, 0.827, 18.484], [0.494, 2.112, 22.048], [6.919, 2.27, 19.738], [6.486, 0.312, 19.495], [3.528, 5.595, 16.151], [5.741, 0.698, 21.566], [3.991, 5.997, 23.497], [4.518, 9.975, 15.975], [0.682, 9.973, 13.791], [3.97, 2.236, 17.464], [2.248, 8.484, 21.738], [5.831, 7.131, 19.275], [10.259, 1.777, 16.779], [7.493, 3.557, 23.571], [0.369, 7.155, 19.962], [3.99, 3.555, 23.572], [0.496, 7.367, 22.018], [5.741, 4.705, 23.136], [9.242, 3.224, 21.756], [8.564, 0.135, 18.927], [3.999, 8.793, 23.556], [9.246, -0.558, 23.144], [0.327, 3.164, 15.527], [5.741, 3.225, 21.76], [0.495, 3.557, 23.565], [7.496, 7.364, 22.022], [2.197, 6.082, 19.341], [0.492, 5.997, 23.49], [5.739, 5.952, 21.544], [3.935, 2.42, 19.997], [5.403, 3.475, 18.943], [5.75, 8.482, 21.741], [2.246, 5.957, 21.54], [8.3, 3.106, 15.414], [2.9, 9.17, 17.79], [7.49, 0.739, 23.528], [0.498, 8.794, 23.556], [0.495, 0.738, 23.517], [10.374, 0.831, 18.49], [3.997, 7.364, 22.02], [7.49, 5.997, 23.499], [3.622, 7.547, 16.369], [7.004, 8.897, 19.45], [1.797, 3.456, 16.921], [7.236, 9.246, 15.867], [9.237, 5.953, 21.541], [7.5, 8.794, 23.562], [9.504, 7.054, 17.888], [1.726, 8.082, 15.314], [0.499, 2.162, 19.851], [2.245, 4.705, 23.129], [6.178, 5.218, 19.14], [7.491, 2.111, 22.053], [10.423, 5.203, 15.401], [9.17, 8.643, 19.289], [9.243, 4.705, 23.131], [10.38, 9.375, 17.481], [3.778, 7.493, 19.913], [5.748, -0.557, 23.145], [2.249, 0.7, 21.565], [9.437, 5.548, 19.318], [9.246, 8.482, 21.739], [2.249, -0.557, 23.142], [4.531, 7.539, 14.61], [2.21, 2.94, 18.892], [3.76, 3.732, 15.959], [1.775, 6.967, 17.608], [7.502, 4.419, 16.424], [10.497, 0.766, 12.731], [9.928, 2.206, 13.745], [6.634, 2.317, 12.824], [1.609, 1.474, 12.238], [3.878, 2.777, 12.351], [0.312, 7.84, 16.754], [3.904, 0.299, 17.632], [4.419, -0.156, 19.399], [6.476, 1.107, 15.092], [7.785, 5.773, 15.206], [9.538, 8.046, 15.242], [5.025, 3.714, 14.422], [3.478, 4.634, 18.897], [5.646, 0.256, 11.418], [0.796, 4.645, 19.301], [7.85, 1.836, 14.151], [0.451, 9.718, 19.848], [6.02, 0.498, 17.566], [9.344, 6.148, 14.348], [2.551, 10.1, 10.95]]}, "run_times": ["melt and quench of 2 cells with the learned potential PET-MAD, 64 runs (165 atoms): 2,270 to 5,485 s each on 4 vCPUs (AMD EPYC, Intel Xeon).", "r²SCAN relaxation, 128 runs (165 atoms): 124 to 843 s each on 16 vCPUs (AMD EPYC, Intel Xeon).", "HSE06 single point, 4 runs (165 atoms): 485 to 1,230 s each on 16 vCPUs (AMD EPYC, Intel Xeon)."]}